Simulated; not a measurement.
{"material": "amorphous SiO₂/largely crystalline HfO₂ with an oxide layer of 75% Tb and 25% Pr", "family": "dipole layers between amorphous silica and largely crystalline hafnia", "design": {"dopant": "Pr", "codopant": "Tb", "share": 75}, "added_cations_1e14_per_cm2": {"Pr": 1.81, "Tb": 5.44}, "method": "Learned potentials made this structure. NEP89 quenched the two films, and PET-MAD relaxed them, and then, with every mass set to 25 u, melted the middle of the stack at 5000 K, held it at 3200 K for 4.5 ps, cooled it to 1400 K in 9 ps and then to 100 K, and relaxed it. r²SCAN in our DFT code at 500 eV (PAW, Γ point, dipole correction) then relaxed it for up to 12 steps, towards 0.12 eV/Å. Atoms tagged 0 stayed where the potentials put them, and those tagged 2 moved as one body. The undoped stacks' and crystalline oxides' values were calculated beforehand in our DFT code, with the same PAW files. A threshold shift is the vacuum step of a blank, which is the same stack with a layer of HfO₂, less this stack's. The learned potential is poor for open 4f shells, so it melted La in place of Pr, and only the DFT relaxation tells the two apart. There Pr is trivalent, with its 4f electrons held in the core, so their levels are left out of the gap. The learned potential is poor for open 4f shells, so it melted Y in place of Tb, and only the DFT relaxation tells the two apart. There Tb is trivalent, with its 4f electrons held in the core, so their levels are left out of the gap.", "check_against_measurements": "This method missed its check: for six elements, differences between mean shifts were 0.32 V off, where 0.25 was allowed and predicting no change gives 0.44. That supports a large change's direction, and not its size. The other quantities are unchecked. No measured shift was compared for Pr. No measured shift was compared for Tb.", "limits": "There is no silicon channel, gate metal or fixed charge, and the layer was put at the interface by hand. The potentials have no explicit long-range electrostatics. PET-MAD's energies favour large dipoles more than r²SCAN's do, so it probably exaggerates differences between layers. The slab's free faces can set its gap. The melt's height is fixed by an assumed volume for each oxide, which the added thickness mostly repeats.", "note": "This is one small glass. Its step scatters from glass to glass by 0.6 to 1.2 V, depending on the layer, so only the mean of many is a prediction. A state's shares are as our DFT code divides it among the atoms, and another division would give other shares.", "caution": "Some of these results are doubtful; see the notes after them.", "zero_of_the_shifts": "The blank only adds HfO₂ to HfO₂, which should shift nothing, yet its vacuum step lies 0.26 ± 0.05 V from that of the stack with no layer, for an unknown cause. So the zero of these shifts is unsure by about that much, and those from the blank were mostly more negative than the measured ones.", "threshold_shift_of_all_cells_V": {"mean": -0.464, "standard_error": 0.074, "cells": 128, "mean_from_the_stack_with_no_layer": -0.199}, "r2SCAN": {"vacuum_step_hafnia_less_silica_eV": -1.989, "slab_gap_eV": 4.047, "highest_filled_state_shares": {"O": 0.95, "Si": 0.04, "Hf": 0.0, "Tb": 0.01, "Pr": 0.0}, "lowest_empty_state_shares": {"O": 0.39, "Si": 0.0, "Hf": 0.61, "Tb": 0.0, "Pr": 0.0}, "threshold_shift_V": 0.134, "largest_force_left_eV_per_angstrom": 0.087, "dopants": {"Pr": {"effective_coordination_number": 4.71, "oxygen_bond_angstrom": 2.376, "share_of_its_oxygens_on_Si": 0.64, "share_of_its_oxygens_on_Hf": 0.45}, "Tb": {"effective_coordination_number": 5.15, "oxygen_bond_angstrom": 2.275, "share_of_its_oxygens_on_Si": 0.76, "share_of_its_oxygens_on_Hf": 0.4}}, "Si_O_Si_bridges": 37, "oxygens_on_one_Si": 22, "O_O_bonds": 0}, "structure_from_the_learned_potentials": {"cell_angstrom": [10.5, 10.5, 29.0], "elements": "O O O O O O O O O O Si O O Si O Si O Si Si Si O O Si O Si Si O O O O O O O O O Si Si Si Si O O O O Si Si Si Si O O O O O O Si O Si Si Si O Si Si O O O Si O O O O O O O Hf O O Hf O O O Hf Hf O Hf O Hf Hf Hf Hf O Hf O O Hf O O O Hf Hf Hf O O O O O O O O O O O O Hf Hf O Hf Hf O O O Hf O O Hf O O O O O Hf O O O O O O Hf O O Hf O O O O Hf O Tb Tb Tb O O O Tb O Pr O Tb O Tb O O O O Pr O", "tags": "00000010100110011001011100111000000101111111001101010010101110101011111111121122221111221121212211222221111222121122121111112121212212212211222211111111111111111111", "positions_angstrom": [[5.554, 1.892, 6.135], [6.562, 4.452, 5.626], [10.26, 9.547, 7.572], [0.335, 1.472, 8.691], [4.855, 10.169, 7.499], [3.696, 0.195, 5.158], [7.841, 2.128, 16.36], [0.95, 10.071, 5.245], [6.628, 7.386, 14.247], [6.982, 8.707, 7.6], [5.445, 3.518, 6.429], [9.589, 6.379, 15.21], [6.328, 5.55, 10.028], [2.313, 3.588, 6.062], [0.058, 5.784, 7.838], [3.554, 7.491, 9.704], [9.626, 5.054, 11.766], [0.138, 5.9, 6.223], [1.889, 1.726, 8.294], [3.176, 8.402, 15.454], [4.656, 7.613, 8.404], [2.216, 6.764, 9.103], [9.736, 4.801, 15.35], [7.495, 3.528, 12.068], [2.177, 0.62, 5.619], [10.296, 10.442, 8.9], [5.122, 0.541, 11.907], [2.125, 0.23, 12.043], [9.754, 2.601, 11.07], [8.821, 9.131, 5.541], [3.919, 3.954, 5.971], [5.776, 3.847, 8.019], [0.394, 7.495, 5.873], [2.238, 0.575, 7.227], [6.264, 9.827, 5.359], [8.103, 2.807, 10.71], [7.304, 8.705, 5.987], [1.857, 3.154, 15.379], [0.757, 6.052, 9.241], [7.21, 1.486, 10.58], [0.871, 9.885, 10.049], [8.052, 3.697, 9.398], [3.284, 9.076, 10.1], [0.262, 3.982, 11.268], [7.601, 5.665, 6.069], [6.919, 4.729, 8.823], [6.353, 2.573, 15.827], [9.789, 9.576, 13.759], [7.612, 5.646, 7.691], [3.95, 6.713, 11.09], [9.173, 5.46, 5.622], [8.941, 1.664, 13.528], [2.057, 3.175, 7.61], [10.387, 9.056, 6.029], [2.73, 1.25, 9.631], [5.102, 0.3, 6.015], [9.908, 6.665, 11.742], [5.566, 8.991, 8.365], [10.305, 6.982, 10.184], [2.381, 10.368, 10.481], [7.948, 2.936, 13.545], [7.103, 7.134, 5.532], [3.744, 9.843, 14.956], [1.957, 2.213, 5.196], [6.397, 0.125, 11.039], [1.336, 4.87, 5.712], [5.999, 9.599, 9.83], [0.705, 6.98, 12.655], [0.829, 4.546, 9.853], [8.566, 7.379, 12.282], [1.522, 3.938, 12.216], [9.018, 10.421, 9.828], [7.831, 8.862, 13.707], [2.707, 3.6, 16.733], [6.477, 2.62, 14.205], [1.345, 7.218, 22.309], [9.415, 9.044, 16.426], [8.396, 7.121, 20.138], [8.345, 5.853, 23.785], [10.095, 4.553, 23.414], [4.848, 1.969, 22.312], [4.848, 5.85, 23.781], [9.956, 5.629, 19.714], [7.98, 10.042, 18.912], [4.516, 3.036, 18.012], [6.559, 0.839, 19.733], [6.593, 9.802, 23.411], [6.598, 4.557, 23.412], [8.063, 4.701, 19.337], [8.74, 8.27, 18.105], [6.594, 8.33, 22.019], [1.304, 1.346, 19.975], [1.344, 1.968, 22.313], [1.331, 6.631, 20.153], [1.344, 8.658, 23.834], [8.343, 0.6, 23.789], [3.317, 0.33, 19.707], [9.935, 0.41, 19.71], [10.093, 9.804, 23.412], [3.096, 3.079, 22.028], [10.095, 3.08, 22.026], [8.342, 8.659, 23.831], [4.849, 3.41, 23.838], [6.533, 2.403, 18.491], [7.302, 10.154, 15.114], [4.845, 6.967, 20.224], [4.767, 1.839, 20.221], [4.842, 0.6, 23.784], [10.095, 8.329, 22.022], [3.095, 8.331, 22.022], [5.127, 4.817, 18.88], [8.345, 7.218, 22.307], [3.308, 5.626, 19.663], [7.491, 9.907, 12.06], [4.844, 7.218, 22.307], [3.096, 4.553, 23.414], [2.621, 9.094, 19.314], [1.346, 5.849, 23.782], [8.429, 1.807, 20.188], [6.574, 6.147, 19.516], [10.165, 6.768, 18.082], [0.808, 4.389, 14.977], [1.393, 2.587, 18.143], [9.326, 4.245, 16.799], [8.346, 3.41, 23.839], [1.826, 8.608, 16.393], [10.092, 5.801, 21.826], [0.03, 3.82, 19.091], [8.345, 1.967, 22.314], [9.946, 1.486, 18.003], [1.344, 3.407, 23.842], [3.088, 0.552, 21.827], [6.945, 7.248, 17.832], [3.095, 5.802, 21.828], [10.091, 0.551, 21.829], [1.492, 7.874, 18.329], [4.845, 8.658, 23.835], [6.592, 0.552, 21.828], [8.542, 3.076, 18.204], [2.768, 6.413, 17.992], [1.342, 0.599, 23.786], [6.597, 5.802, 21.824], [6.598, 3.08, 22.025], [3.094, 9.805, 23.412], [2.844, 2.701, 14.229], [0.396, 7.907, 14.723], [5.53, 6.06, 15.58], [2.702, 5.758, 12.775], [4.702, 5.443, 13.687], [3.108, 1.397, 18.059], [5.149, 1.61, 16.318], [9.824, 0.275, 11.803], [5.166, 10.133, 18.953], [6.331, 6.028, 12.138], [2.611, 7.419, 14.315], [9.372, 0.655, 15.646], [10.416, 9.12, 19.103], [3.682, 0.924, 13.415], [0.894, 1.997, 16.053], [8.603, 4.188, 14.319], [5.819, 4.0, 16.436], [2.843, 3.714, 19.216], [5.634, 9.793, 16.658], [4.424, 7.784, 16.277]]}, "structure_after_r2SCAN": {"cell_angstrom": [10.5, 10.5, 29.0], "elements": "O O O O O O O O O O Si O O Si O Si O Si Si Si O O Si O Si Si O O O O O O O O O Si Si Si Si O O O O Si Si Si Si O O O O O O Si O Si Si Si O Si Si O O O Si O O O O O O O Hf O O Hf O O O Hf Hf O Hf O Hf Hf Hf Hf O Hf O O Hf O O O Hf Hf Hf O O O O O O O O O O O O Hf Hf O Hf Hf O O O Hf O O Hf O O O O O Hf O O O O O O Hf O O Hf O O O O Hf O Tb Tb Tb O O O Tb O Pr O Tb O Tb O O O O Pr O", "tags": "00000010100110011001011100111000000101111111001101010010101110101011111111121122221111221121212211222221111222121122121111112121212212212211222211111111111111111111", "positions_angstrom": [[5.554, 1.892, 6.135], [6.562, 4.452, 5.626], [10.26, 9.547, 7.572], [0.335, 1.472, 8.691], [4.855, 10.169, 7.499], [3.696, 0.195, 5.158], [7.844, 1.976, 16.335], [0.95, 10.071, 5.245], [6.598, 7.349, 14.185], [6.982, 8.707, 7.6], [5.445, 3.518, 6.429], [9.486, 6.258, 15.22], [6.323, 5.558, 10.009], [2.313, 3.588, 6.062], [0.058, 5.784, 7.838], [3.578, 7.462, 9.714], [9.546, 5.013, 11.703], [0.138, 5.9, 6.223], [1.889, 1.726, 8.294], [3.17, 8.245, 15.414], [4.656, 7.613, 8.404], [2.219, 6.764, 9.116], [9.681, 4.684, 15.341], [7.486, 3.413, 12.045], [2.177, 0.62, 5.619], [10.296, 10.442, 8.9], [5.038, 0.555, 11.821], [2.042, 0.196, 12.018], [9.73, 2.556, 11.023], [8.821, 9.131, 5.541], [3.919, 3.954, 5.971], [5.776, 3.847, 8.019], [0.394, 7.495, 5.873], [2.238, 0.575, 7.227], [6.264, 9.827, 5.359], [8.084, 2.736, 10.648], [7.304, 8.705, 5.987], [1.83, 3.077, 15.334], [0.762, 6.054, 9.236], [7.13, 1.47, 10.454], [0.923, 9.84, 9.964], [8.051, 3.687, 9.38], [3.319, 9.04, 10.163], [0.203, 3.946, 11.238], [7.601, 5.665, 6.069], [6.919, 4.729, 8.823], [6.359, 2.38, 15.773], [9.784, 9.476, 13.734], [7.612, 5.646, 7.691], [3.97, 6.65, 11.083], [9.173, 5.46, 5.622], [9.01, 1.589, 13.508], [2.057, 3.175, 7.61], [10.387, 9.056, 6.029], [2.739, 1.237, 9.627], [5.102, 0.3, 6.015], [9.875, 6.614, 11.702], [5.566, 8.991, 8.365], [10.287, 6.977, 10.166], [2.401, 10.339, 10.451], [7.959, 2.808, 13.509], [7.103, 7.134, 5.532], [3.755, 9.683, 14.918], [1.957, 2.213, 5.196], [6.35, 0.132, 10.999], [1.336, 4.87, 5.712], [5.991, 9.566, 9.829], [0.662, 6.872, 12.642], [0.837, 4.557, 9.87], [8.524, 7.322, 12.241], [1.425, 3.854, 12.226], [9.075, 10.426, 9.91], [7.805, 8.82, 13.61], [2.694, 3.482, 16.691], [6.503, 2.406, 14.155], [1.344, 6.994, 22.265], [9.504, 8.895, 16.425], [8.386, 6.936, 20.094], [8.344, 5.628, 23.741], [10.094, 4.329, 23.37], [4.847, 1.744, 22.268], [4.847, 5.625, 23.737], [9.949, 5.455, 19.662], [7.973, 9.87, 18.829], [4.518, 2.881, 17.928], [6.557, 0.645, 19.674], [6.592, 9.577, 23.367], [6.597, 4.332, 23.368], [8.054, 4.53, 19.284], [8.755, 8.103, 18.046], [6.593, 8.105, 21.975], [1.305, 1.17, 19.937], [1.343, 1.743, 22.269], [1.332, 6.444, 20.116], [1.343, 8.434, 23.79], [8.342, 0.376, 23.744], [3.315, 0.163, 19.642], [9.95, 0.236, 19.66], [10.092, 9.579, 23.368], [3.095, 2.854, 21.983], [10.094, 2.855, 21.982], [8.341, 8.434, 23.787], [4.848, 3.185, 23.794], [6.52, 2.227, 18.463], [7.362, 10.014, 15.134], [4.854, 6.778, 20.183], [4.771, 1.618, 20.203], [4.841, 0.375, 23.74], [10.094, 8.104, 21.978], [3.094, 8.106, 21.978], [5.13, 4.661, 18.792], [8.344, 6.993, 22.262], [3.312, 5.452, 19.609], [7.404, 9.941, 12.063], [4.843, 6.993, 22.263], [3.095, 4.329, 23.37], [2.609, 8.922, 19.299], [1.345, 5.624, 23.738], [8.428, 1.608, 20.145], [6.575, 5.982, 19.439], [10.175, 6.592, 18.042], [0.758, 4.3, 14.975], [1.4, 2.439, 18.092], [9.306, 4.085, 16.782], [8.345, 3.186, 23.794], [1.843, 8.461, 16.377], [10.092, 5.576, 21.782], [0.024, 3.648, 19.058], [8.344, 1.742, 22.27], [9.964, 1.312, 17.953], [1.344, 3.182, 23.797], [3.087, 0.327, 21.783], [6.945, 7.089, 17.76], [3.094, 5.578, 21.783], [10.09, 0.326, 21.784], [1.49, 7.71, 18.291], [4.844, 8.433, 23.791], [6.591, 0.327, 21.783], [8.531, 2.894, 18.169], [2.761, 6.249, 17.954], [1.341, 0.374, 23.742], [6.596, 5.577, 21.78], [6.597, 2.856, 21.98], [3.093, 9.58, 23.368], [2.823, 2.661, 14.175], [0.352, 7.764, 14.716], [5.591, 5.933, 15.539], [2.721, 5.637, 12.72], [4.73, 5.308, 13.665], [3.097, 1.241, 18.001], [5.152, 1.416, 16.262], [10.032, 0.261, 11.83], [5.156, 9.982, 18.85], [6.396, 5.88, 12.156], [2.588, 7.275, 14.281], [9.41, 0.512, 15.626], [10.397, 8.928, 19.105], [3.667, 0.84, 13.414], [0.901, 1.887, 15.992], [8.538, 4.088, 14.305], [5.819, 3.809, 16.367], [2.859, 3.543, 19.169], [5.638, 9.59, 16.577], [4.413, 7.616, 16.238]]}, "notes_on_the_results": {"known_limit": "Where our DFT code holds a lanthanide's 4f shell in the core, it uses pslibrary's PAW files with an added f projector. That projector was set by agreement with VASP, so a repeat in VASP isn't wholly independent. "}, "run_times": ["melt and quench of 2 cells with the learned potential PET-MAD, 64 runs (164 atoms): 2,642 to 5,636 s each on 4 vCPUs (AMD EPYC, Intel Xeon).", "r²SCAN relaxation in our DFT code, 128 runs (164 atoms): 145 to 1,518 s each on 16 vCPUs (AMD EPYC, Intel Xeon).", "HSE06 single point in our DFT code, 4 runs (164 atoms): 459 to 726 s each on 16 vCPUs (AMD EPYC)."]}